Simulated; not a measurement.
{"formula": "SrZrTeO6", "space_group": "P-31c", "property": "lattice thermal conductivity", "of": {"temperature_K": 600}, "method": {"name": "the phonons' Boltzmann equation with three-phonon, four-phonon and isotope scattering, and wave-like tunnelling between branches, on forces from r²SCAN", "program": "The DFT code, phono3py 4.13 and FourPhonon 1.3, with our own scripts for the force constants", "known_error": "In our test of r²SCAN near 300 K on 44 crystals that are bonded in three dimensions, it lay typically 13% above single crystals' measured values and 50% above polycrystals', and one in ten was off by a factor of 2."}, "notes": ["The crystal is taken as perfectly ordered, and any mixing of its elements on one kind of site, as in a solid solution, would usually lower the conductivity, and greatly if their masses differ widely.", "The conductivity is a mean over directions, for the perfect lattice as it is at 0 K, whether or not that survives to this temperature.", "The force constants were fitted to the forces in 78 randomly displaced supercells, with Born charges found by perturbation theory with r²SCAN.", "The strongest bonds set the cubic forces' share, which says little of a loosely held atom.", "The carriers' medians are weighted by the heat that each mode carries, and that of the free path needn't be the product of the other two. These medians follow whichever modes still carry the heat, so more scattering can raise them.", "Branches are counted from the lowest at each wavevector.", "The phonons' mesh has 405 wavevectors, and a listed mode's share of the heat is that of all its equivalent wavevectors together. The modes nearest Γ also stand for the longer waves that the mesh misses, so their shares, and those of the lowest frequencies, depend on the mesh.", "Tunnelling between branches is in the conductivity, and is left out of the shares of the heat and of the medians.", "Wavevectors q are in the reciprocal axes of the conventional cell.", "The values leave out spin–orbit coupling.", "The remaining notes are on the crystal's structure and ground state.", "The gap in r²SCAN is typically 20 to 30% too narrow, by our tests."], "caution": "Some of these results are doubtful; see the notes after them.", "values": {"conductivity_W_per_m_K": 2.6, "conductivity_by_axis_W_per_m_K": {"a": 3.0, "b": 3.0, "c": 1.7}, "isotopically_pure_conductivity_W_per_m_K": 2.6, "conductivity_in_100_nm_grains_W_per_m_K": 2.2, "conductivity_by_axis_within_one_100_nm_grain_W_per_m_K": {"a": 2.5, "b": 2.5, "c": 1.4}, "frequency_below_which_heat_is_carried_in_100_nm_grains_cm-1": {"50%": 65, "90%": 257}, "percent_of_heat_by_the_lowest_three_branches_in_100_nm_grains": 56, "lattice_thermal_diffusivity_mm2_per_s": 1.0, "isochoric_heat_capacity_MJ_per_m3_K": 2.57, "heat_carriers": {"median_free_path_nm": 11, "median_speed_km_per_s": 2.4, "median_lifetime_ps": 4.2, "percent_of_heat_capacity_that_carries_half_the_heat": 1.3}, "frequency_below_which_heat_is_carried_cm-1": {"50%": 57, "90%": 203}, "percent_of_heat_by_frequency_cm-1": {"0 to 50": 28, "50 to 100": 53, "100 to 150": 5, "150 to 200": 3, "200 to 250": 1, "250 to 300": 4, "over 300": 5}, "percent_of_heat_by_branch": {"1": 17, "2": 19, "3": 25, "4": 8, "5": 9, "6": 4, "7 to 54": 18}, "modes_that_carry_the_most_heat": [{"branch": 3, "at": "q = (1/9, 0, 0)", "equivalent_wavevectors": 6, "frequency_cm-1": 52, "speed_km_per_s": 6.4, "lifetime_ps": 11, "percent_of_heat": 9.3}, {"branch": 3, "at": "q = (1/9, 0, 1/5)", "equivalent_wavevectors": 12, "frequency_cm-1": 57, "speed_km_per_s": 5.8, "lifetime_ps": 5.3, "percent_of_heat": 5.7}, {"branch": 2, "at": "q = (1/9, 0, 1/5)", "equivalent_wavevectors": 12, "frequency_cm-1": 30, "speed_km_per_s": 3.3, "lifetime_ps": 12, "percent_of_heat": 4.2}, {"branch": 1, "at": "q = (1/9, 0, 1/5)", "equivalent_wavevectors": 12, "frequency_cm-1": 28, "speed_km_per_s": 2.7, "lifetime_ps": 16, "percent_of_heat": 3.9}, {"branch": 3, "at": "q = (0, 0, 1/5)", "equivalent_wavevectors": 2, "frequency_cm-1": 27, "speed_km_per_s": 4.2, "lifetime_ps": 25, "percent_of_heat": 2.4}, {"branch": 2, "at": "q = (1/9, 0, 0)", "equivalent_wavevectors": 6, "frequency_cm-1": 27, "speed_km_per_s": 3.4, "lifetime_ps": 9.2, "percent_of_heat": 2.2}, {"branch": 1, "at": "q = (1/9, 0, 0)", "equivalent_wavevectors": 6, "frequency_cm-1": 20, "speed_km_per_s": 2.3, "lifetime_ps": 18, "percent_of_heat": 1.9}, {"branch": 5, "at": "q = (1/9, 0, 2/5)", "equivalent_wavevectors": 12, "frequency_cm-1": 69, "speed_km_per_s": 4.5, "lifetime_ps": 3.0, "percent_of_heat": 1.6}], "heat_capacity_weighted_anharmonic_linewidth_percent_of_frequency": 3.4, "cubic_forces_at_classical_thermal_displacements_percent_of_harmonic": 19, "four_phonon_percent_of_heat_carrying_phonons_scattering": 10, "tunnelling_percent_of_conductivity": 14}, "structure": {"cell": {"a": 5.418, "c": 10.512}, "sites": [["Sr", "2b", 0, 0, 0], ["Zr", "2c", "1/3", "2/3", 0.25], ["Te", "2d", "2/3", "1/3", 0.25], ["O", "12i", 0.0242, 0.3891, 0.6465]], "relaxed_in": "r²SCAN", "starting_structure": "a calculated one from the Alexandria database"}, "ground_state": {"method": "r²SCAN", "program": "dft", "energy_above_hull_meV_per_atom": 21, "magnetic_order": "none"}, "notes_on_the_results": {"notes": ["The conductivity would be 10% higher without four-phonon scattering, and unchanged in the relaxation-time approximation.", "Our own correction for the longest sound waves, which phono3py's mesh samples poorly, gives 11% of the conductivity.", "The grains' walls are taken to scatter every phonon. The conductivity in grains includes 0.36 W/(m K) of tunnelling, which was calculated again with the walls' scattering added to the modes' widths. The values by axis within one grain include tunnelling.", "Tunnelling isn't calculated again for the mean values without four-phonon scattering and with one isotope of each element, but is held at 0.36 W/(m K).", "By the fitted force constants, the lowest optical mode at Γ is 67 cm⁻¹, moving the atoms mostly perpendicular to c, with 41% of its kinetic energy on Te, 30% on O and 30% on Zr; and the lowest mode of the waves that double the cell, at M, is 27 cm⁻¹, with 44% of its kinetic energy on Sr, 35% on Zr and 14% on O. Under 40 cm⁻¹ the fit can be off by tens of cm⁻¹, and can hide a weak instability. A mode can be low because its atoms are heavy, so these shares needn't show which atom is held most loosely.", "A separate calculation of its harmonic spectrum, by frozen waves, found no imaginary mode at its own wavevectors."]}, "run_times": {"this_property": ["Drawing of randomly displaced supercells: 1 s on 4 vCPUs (AMD EPYC).", "r²SCAN single point, 60 runs: from 7 s (90 atoms, 2 k-points) to 40 s (90 atoms, 6 k-points) on 16 vCPUs, summing to 12 min.", "r²SCAN single point, 22 runs: from 13 s (54 atoms, 3 k-points) to 25 s (54 atoms, 6 k-points) on 4 vCPUs (AMD EPYC), summing to 7.4 min.", "r²SCAN DFPT permittivity and Born charges with their ground state (18 atoms, 48 k-points, further k-points of its own for the field's response): 15 s on 16 vCPUs (AMD EPYC).", "phono3py and FourPhonon, phonon Boltzmann transport with three-phonon scattering and randomly sampled four-phonon processes, after a fit of force constants to given forces (18 atoms, 405 three-phonon q-points): 3.4 min on 16 vCPUs (Intel Xeon).", "Together these used 4.7 vCPU-hours."]}}